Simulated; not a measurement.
{"formula": "CaZn", "space_group": "Pnma", "property": "relaxed structure and formation energy", "method": {"name": "r²SCAN", "program": "dft", "known_error": "On alloys and other crystals with few anions or none in our tests, it missed measured formation enthalpies by 0.05 eV per atom and volumes by 1.5% on average. Its competing phases and elements may have used any of our builds. Put on one zero, their energies agreed within 0.13 meV per atom in nine of ten, but about one magnetic run in fifty ended in another state."}, "notes": ["A learned potential took the relaxation's first steps, and DFT finished it. No distortion of lower symmetry was looked for, except any that an order of spins or orbitals brings, so the crystal may be unstable against one.", "The hull is built from a list of measured and predicted phases of these elements, in the same method. Most of those were relaxed by a learned potential and then loosely by DFT, which in a few left the potential's cell as it was.", "The states at the Fermi level are averaged over about 0.1 eV.", "The formation energy is relative to fcc Ca and hcp Zn."], "values": {"formation_energy_eV_per_atom": -0.251, "energy_above_hull_meV_per_atom": 0, "cohesive_energy_eV_per_atom": 2.03, "band_gap_eV": 0.0, "states_at_fermi_level_per_eV_per_atom": 0.67, "unenhanced_sommerfeld_coefficient_mJ_per_K2_per_mol_of_atoms": 1.58, "density_g_per_cm3": 3.33, "volume_Å3_per_atom": 26.26, "magnetic_order": "none", "dimensions_of_bonding": 3, "is_polar": false, "nearest_neighbours_Å": {"Zn–Zn": 2.57, "Ca–Zn": 3.08}, "neighbours": {"Ca": "7 Zn at 3.08 to 3.28 Å and 6 Ca at 3.87 Å", "Zn": "2 Zn at 2.57 Å (120° apart) and 7 Ca at 3.08 to 3.28 Å"}, "lowest_mixture_of_other_formulas": [{"formula": "Ca5Zn3", "space_group": "I4/mcm", "share_of_atoms": 0.571, "formation_energy_eV_per_atom": -0.191, "structure_is_from": "the Materials Project"}, {"formula": "CaZn2", "space_group": "Imma", "share_of_atoms": 0.429, "formation_energy_eV_per_atom": -0.318, "structure_is_from": "the Materials Project"}], "energy_above_that_mixture_meV_per_atom": -6}, "measured": ["Measured on CaZn (CrB type, Cmcm): density 3.23 g/cm³ (X-ray density, X-ray diffraction)."], "structure": {"cell": {"a": 7.982, "b": 4.447, "c": 5.92}, "sites": [["Ca", "4c", 0.1785, 0.25, 0.118], ["Zn", "4c", 0.0282, 0.25, 0.6026]], "relaxed_in": "r²SCAN", "before_relaxation": {"source": "a calculated one from the Alexandria database", "space_group": "Pnma", "cell": {"a": 7.991, "b": 4.449, "c": 6.003}, "sites": [["Ca", "4c", 0.1781, 0.25, 0.1201], ["Zn", "4c", 0.0303, 0.25, 0.6104]]}}, "notes_on_the_results": {"notes": ["Another structure of this formula, one from the Materials Project in space group Cmcm, lies 3 meV per atom above the crystal, which counts as a tie, and has nearly the same volume.", "No lower state came from starting with parallel or opposed spins."]}, "run_times": {"relaxation_and_ground_state": ["The learned potential PET-MAD, first guess at the structure, which DFT may not use (8 atoms): 19 s on 4 vCPUs (AMD EPYC).", "r²SCAN single point, 10 runs (8 atoms): from 8 s (160 k-points, light settings) to 31 s (160 k-points, spin-polarised, light settings) on 4 vCPUs (Intel Xeon), summing to 3.3 min.", "r²SCAN single point, 2 runs (16 atoms, 105 k-points, spin-polarised, light settings): 22 to 25 s each on 16 vCPUs (Intel Xeon).", "r²SCAN relaxation (8 atoms, 200 k-points, 7 steps): 8 s on 16 vCPUs (AMD EPYC).", "r²SCAN single point with band energies (8 atoms, 210 k-points, bands at 180 k-points): 7 s on 16 vCPUs (Intel Xeon).", "Together these used 31 vCPU-minutes."]}}